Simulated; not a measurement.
{"material": "A free film of anatase (I4₁/amd) TiO2 with (001) faces, 6 layers of cations thick, in a 2×2 cell, at its crystal's own lattice, with 3 × (NH3 taken up) on each face of the cell", "series": ["A free film of anatase (I4₁/amd) TiO2 with (001) faces, 6 layers of cations thick, in a 2×2 cell, at its crystal's own lattice, with both faces ended alike. What changes is the ending.", "A free film of anatase (I4₁/amd) TiO2 with (001) faces, 6 layers of cations thick, in a 2×2 cell, at its crystal's own lattice, with n × (NH3 taken up) on each face of the cell. What changes is the number n."], "method": "Plane-wave PAW DFT in VASP 6.6.1, with static nuclei and a 600 eV cutoff, on a neutral periodic film of Ti24O48H18N6 with 14 Å of vacuum and a dipole correction. It was cut from the crystal's r²SCAN+rVV10 structure (indexed on a cell of 3.775, 3.775 and 9.530 Å at 90.0°, 90.0° and 90.0°), with a face of 7.549 × 7.549 Å at 90.0°. Energies are on a 1×2 k-mesh that is shifted off Γ. Levels are on a 2×2 one with Γ, which can miss a band's edge, and so are HSE06's energies, as differences from r²SCAN+rVV10's. One-shot HSE06 is HSE06's energy and levels on r²SCAN+rVV10's orbitals, without self-consistency. There is no vibrational energy, substrate or electrode. The learned potential PET-MAD, with an electrostatic term of ours, relaxed 1130 arrangements of a face on 1 cut of the crystal, with the inside held, and then 48 whole films. It also relaxed 4 starts made from the forms that like films take at another thickness or strain, in a smaller cell or in a like compound, or with one of its own faces on both sides. With steps from PET-MAD, r²SCAN+rVV10 relaxed 4 structures, and this is the lowest that keeps the phase. The others ended +0.05, +0.06 and +0.09 eV from it. No larger cell was searched, and no other phase unless this film or a like one fell into it. Its cations were cut only as they can be in the face's smallest cell. Every atom was free, with no symmetry. The other functionals' values are single points on that structure and on its crystal's. By our own marks, a film keeps its phase if at most a twentieth of its middle layers' bonds break, as few are new, and as vectors they lie within 0.35 Å of the crystal's on average. A bond that moves by over 1.2 Å counts as broken.", "known_errors": ["r²SCAN+rVV10's adsorption energies of water, with no vibrations, against 10 heats measured on oxides' powders: 39% off on average (our mark is 25%), and 10 are too large in size; the changes between them are 59% off (mark 50%), and 26 of 33 go the right way. This missed our marks.", "r²SCAN+rVV10's adsorption energies of water and ammonia, with no vibrations, against 6 from thermal desorption off single faces of TiO2 and MgO: 24% off on average (our mark is 25%), and 5 are too large in size; the changes between them are 40% off (mark 50%), and 6 of 6 go the right way. This met our marks.", "r²SCAN+rVV10's surface energies with water, against 7 measured on powders: 62% off on average (our mark is 25%), and 0 are too large in size; the changes between them are 92% off (mark 50%), and 13 of 17 go the right way. This missed our marks.", "The crystals' ionisation energies in HSE06, one-shot or self-consistent, against 9 from photoemission on oxides and GaN: 7% off on average (our mark is 10%), and 3 are too large in size; the changes between them are 71% off (mark 50%), and 24 of 27 go the right way. This missed our marks.", "A search with twice the effort, from another seed, found a lower form, by over 0.02 J/m², in 3 of 34 films with an ending or moved ions that keep their phase. The largest gain was 0.09 J/m², or 8% of their mean surface energy.", "The records give the forms so found, but a film with no such start may have missed as much.", "With hydrogen on the faces, the levels depend on which of several nearly tied arrangements is lowest. In 33 of our first 94 watered films with several forms, those within 0.1 eV of each other differed by over 0.5 eV in the vacuum's step, and by up to 1.9 eV, or 30% of an ionisation energy.", "In PBEsol, Quantum ESPRESSO's energies for each area differ from VASP's by 1.1% on average, in 82 of our bare films.", "On average over the 83 of our bare TiO2 films that had both, one-shot HSE06 differs from self-consistent HSE06 by 1.2% in the energy for each area, -0.04 eV (-0.4%) in the ionisation energy and +0.40 eV (+10.1%) in the gap.", "All these functionals put the anatase, brookite and α-PbO₂-type crystals under rutile, but calorimetry has the first two 27 and 7 meV per cation over it (Ranade et al., 2002), so comparisons of TiO2's phases are biased against rutile."], "thickness_at_the_crystal's_density_nm": 1.43, "r²SCAN+rVV10_phase": "Of the 72 bonds that its middle has as cut, it has broken 0, and it has made 0 new. As vectors they lie 0.04 Å from the crystal's. The coordination there is 6.0. So it keeps its phase.", "energies": {"about": "The film's energy over that of its crystal and the gases, for the area of its two faces, so it's their mean. The cell takes up 6 NH3, as free molecules at 0 K.", "surface_energy_J_per_m2": {"r²SCAN+rVV10": 0.519, "r²SCAN": 0.46, "PBEsol": 0.366, "LDA": 0.29, "one-shot HSE06": 0.457, "spread_as_percent_of_the_main_value": 44}, "the_compound's_usual_phase": "rutile (P4₂/mnm)", "the_film's_energy_over_that_phase's_crystal_and_the_gases_meV_per_cation": {"r²SCAN+rVV10": 149.5, "r²SCAN": 93.7, "PBEsol": 45.0, "LDA": 50.0, "one-shot HSE06": 44.8}, "its_own_crystal's_part_of_that_meV_per_cation": {"r²SCAN+rVV10": -4.3, "r²SCAN": -42.5, "PBEsol": -63.4, "LDA": -35.8, "one-shot HSE06": -90.5}, "coverage": "5.26 × (NH3 taken up) per nm²", "energy_of_the_change_from_the_bare_film_eV": {"for": "each (NH3 taken up)", "r²SCAN+rVV10": -0.997, "r²SCAN": -0.851, "PBEsol": -0.87, "LDA": -1.231, "one-shot HSE06": -0.745, "methods_agree_on_the_sign": "yes"}}, "r²SCAN+rVV10_stress": {"about": "The film's stress beyond its crystal's, as the mean of its two faces. It's positive where a face would shrink, and x is along the cell's first axis."}, "levels_eV": {"about_the_edges": "Against the vacuum beside each face. The film's own edges are its last filled and first empty levels, wherever in the film they lie. The crystal's edges are those of the bulk, placed by the mean potential at the middle layers' cations, so they leave out surface states and confinement.", "the_film's_own_edges": {"r²SCAN+rVV10": {"top": {"ionisation_energy": 4.73, "electron_affinity": 2.41}, "bottom": {"ionisation_energy": 5.33, "electron_affinity": 3.0}, "gap": 2.32}, "one-shot HSE06": {"top": {"ionisation_energy": 5.35, "electron_affinity": 1.58}, "bottom": {"ionisation_energy": 5.94, "electron_affinity": 2.18}, "gap": 3.77}}, "the_crystal's_edges": {"r²SCAN+rVV10": {"top": {"ionisation_energy": 5.02, "electron_affinity": 2.47}, "bottom": {"ionisation_energy": 5.61, "electron_affinity": 3.06}, "gap": 2.55}, "one-shot HSE06": {"top": {"ionisation_energy": 5.71, "electron_affinity": 1.66}, "bottom": {"ionisation_energy": 6.3, "electron_affinity": 2.25}, "gap": 4.06}}, "change_in_the_crystal's_ionisation_energy_from_the_bare_film_as_the_faces'_mean": {"r²SCAN+rVV10": -1.91, "one-shot HSE06": -1.9, "methods_agree_on_the_sign": "yes"}}, "r²SCAN+rVV10_structure": {"about": "Coordinations are Hoppe's effective ones, with their weighted bond lengths. An anion's charge is Bader's, with its hydrogens'. A face's anions are those down to 1.2 Å under its outer layer of cations.", "space_group_within_0.05_A": "P1", "its_cut_leaves_two_like_faces": true, "the_crystal": {"coordination": 6.0, "bond_A": 1.945, "bader_charge_e": 2.36, "anions": ["16 O on 3 cations at 1.95 Å, -1.18 e"]}, "layers_of_cations_from_the_top": {"coordination": [4.9, 5.9, 6.0, 6.0, 5.9, 4.9], "bond_A": [1.918, 1.944, 1.944, 1.945, 1.946, 1.908], "bader_charge_e": [2.3, 2.36, 2.36, 2.36, 2.36, 2.29]}, "spacings_between_them_A": [2.363, 2.382, 2.382, 2.381, 2.385], "their_changes_from_the_crystal's_percent": [-0.8, 0.0, 0.0, 0.0, 0.1], "each_face's_anions_and_any_foreign_ones_inside": {"top": ["1 NH2 on 1 cation at 1.98 Å, -0.55 e", "2 NH3 on 1 cation at 2.26 Å, +0.06 e", "3 O on 2 cations at 1.90 Å, -1.12 e", "4 O on 3 cations at 1.96 Å, -1.20 e", "1 OH on 1 cation at 1.95 Å, -0.65 e"], "bottom": ["1 NH2 on 1 cation at 1.96 Å, -0.54 e", "2 NH3 on 1 cation at 2.20 Å, +0.09 e", "1 O on 1 cation at 1.69 Å, -1.08 e", "2 O on 2 cations at 1.81 Å, -1.09 e", "4 O on 3 cations at 1.96 Å, -1.21 e", "1 OH on 2 cations at 2.06 Å, -0.65 e"]}, "cell_A": [[7.549, 0.0, 0.0], [0.0, 7.549, 0.0], [0.0, 0.0, 31.5]], "fractional_positions": {"H": "0.1853 0.0291 0.7778; 0.2354 0.4241 0.7777; 0.7492 0.4027 0.7755; 0.7424 0.6215 0.7689; 0.2310 0.6370 0.7645; 0.0484 0.5133 0.7588; 0.0290 0.9069 0.7554; 0.0376 0.1226 0.7460; 0.5863 0.7621 0.7049; 0.1822 0.7405 0.2977; 0.4824 0.2925 0.2477; 0.7707 0.0455 0.2473; 0.3230 0.4484 0.2411; 0.8610 0.8488 0.2393; 0.0341 0.6018 0.2263; 0.5289 0.4914 0.2252; 0.9663 0.0275 0.2227; 0.9995 0.3852 0.2223", "N": "0.1857 0.5144 0.7571; 0.7779 0.5045 0.7557; 0.1114 0.0117 0.7512; 0.4547 0.4282 0.2473; 0.8887 0.9773 0.2461; 0.0198 0.4871 0.2425", "O": "0.7149 0.7760 0.7039; 0.7701 0.2328 0.7032; 0.2851 0.7607 0.7009; 0.2510 0.2486 0.6983; 0.5100 0.4920 0.6779; 0.0003 0.5129 0.6767; 0.4992 0.0178 0.6725; 0.9950 0.9749 0.6723; 0.2538 0.5011 0.6269; 0.7536 0.4906 0.6263; 0.2480 0.9899 0.6234; 0.7487 0.0107 0.6206; 0.5065 0.7502 0.5999; 0.0078 0.2501 0.5996; 0.4942 0.2527 0.5989; 0.9959 0.7474 0.5986; 0.5039 0.5016 0.5500; 0.0003 0.4991 0.5494; 0.4964 0.0010 0.5483; 0.0037 0.9992 0.5482; 0.7510 0.2498 0.5238; 0.7510 0.7498 0.5237; 0.2512 0.2543 0.5236; 0.2514 0.7469 0.5235; 0.0011 0.2499 0.4736; 0.5011 0.7463 0.4736; 0.5012 0.2551 0.4734; 0.0014 0.7499 0.4732; 0.7489 0.9995 0.4488; 0.2536 0.0010 0.4483; 0.7539 0.4987 0.4474; 0.2479 0.5015 0.4474; 0.7501 0.7482 0.3987; 0.2496 0.2527 0.3983; 0.7527 0.2509 0.3976; 0.2528 0.7515 0.3969; 0.0011 0.0053 0.3740; 0.5028 0.0159 0.3734; 0.5020 0.5090 0.3717; 0.9991 0.5022 0.3706; 0.7539 0.9498 0.3254; 0.2514 0.0050 0.3229; 0.2565 0.4640 0.3216; 0.7462 0.4942 0.3184; 0.9902 0.2307 0.2997; 0.0539 0.7417 0.2993; 0.4711 0.7407 0.2920; 0.5370 0.1047 0.2672", "Ti": "0.7594 0.4697 0.6934; 0.2558 0.4761 0.6887; 0.2466 0.9805 0.6866; 0.7474 0.0103 0.6793; 0.5075 0.5026 0.6144; 0.0008 0.5019 0.6141; 0.4913 0.0042 0.6099; 0.0047 0.9989 0.6095; 0.5013 0.7479 0.5365; 0.0016 0.2529 0.5365; 0.5007 0.2551 0.5364; 0.0014 0.7455 0.5360; 0.7510 0.7482 0.4609; 0.7513 0.2501 0.4609; 0.2512 0.2522 0.4608; 0.2518 0.7506 0.4603; 0.7496 0.9976 0.3864; 0.2544 0.0040 0.3853; 0.7548 0.4986 0.3846; 0.2439 0.4993 0.3843; 0.9970 0.9941 0.3126; 0.4992 0.5249 0.3107; 0.5027 0.9741 0.3099; 0.0010 0.4662 0.3045"}}, "run_times": ["a crystal's r²SCAN+rVV10 relaxation in VASP, with steps from PET-MAD, 2 runs (6 atoms): 218 to 370 s each on 8 vCPUs (AMD EPYC, Intel Xeon).", "a search of the faces with the learned potential PET-MAD, 5 runs (18 to 96 atoms): 114 to 1,360 s each on 16 vCPUs (AMD EPYC, Intel Xeon).", "a film's r²SCAN+rVV10 relaxation in VASP, with steps from PET-MAD (18 atoms): 314 s on 8 vCPUs (AMD EPYC).", "a film's r²SCAN+rVV10 relaxation in VASP, with steps from PET-MAD, 4 runs (96 atoms): 1,192 to 1,796 s each on 32 vCPUs (AMD EPYC).", "relaxations with the learned potential PET-MAD, 3 runs (96 atoms): 28 to 61 s each on 8 vCPUs (AMD EPYC, Intel Xeon).", "a film's single points in VASP, in r²SCAN+rVV10, r²SCAN, PBEsol and the LDA, with Bader's charges by critic2 (96 atoms): 2,692 s on 32 vCPUs (AMD EPYC).", "a film's one-shot HSE06 single point in VASP, after one in r²SCAN+rVV10 (96 atoms): 2,126 s on 32 vCPUs (Intel Xeon).", "a crystal's single points in VASP, in r²SCAN+rVV10, r²SCAN, PBEsol and the LDA, with Bader's charges by critic2, 4 runs (6 to 24 atoms): 78 to 479 s each on 8 vCPUs (AMD EPYC).", "a crystal's one-shot HSE06 single point in VASP, after one in r²SCAN+rVV10 (24 atoms): 343 s on 16 vCPUs (AMD EPYC).", "a crystal's one-shot HSE06 single point in VASP, after one in r²SCAN+rVV10, 3 runs (6 atoms): 133 to 351 s each on 8 vCPUs (AMD EPYC).", "a film's single points in VASP, in r²SCAN+rVV10, r²SCAN, PBEsol and the LDA, with Bader's charges by critic2 (18 atoms): 399 s on 8 vCPUs (AMD EPYC).", "a film's one-shot HSE06 single point in VASP, after one in r²SCAN+rVV10 (18 atoms): 326 s on 16 vCPUs (AMD EPYC).", "a film's HSE06 single point in VASP, after one in r²SCAN+rVV10 (18 atoms): 4,119 s on 32 vCPUs (AMD EPYC).", "a crystal's HSE06 single point in VASP, after one in r²SCAN+rVV10 (6 atoms): 1,873 s on 16 vCPUs (AMD EPYC).", "a molecule's r²SCAN+rVV10 relaxation in VASP, and its single points in the other functionals (4 atoms): 344 s on 16 vCPUs (Intel Xeon)."]}